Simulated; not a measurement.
{"formula": "Ba4AuBi2As2", "space_group": "C2/m", "property": "electric field gradients and quadrupole couplings", "method": {"name": "r²SCAN+rVV10", "program": "dft", "known_error": "These runs use's own PAW data, which differ from the ground state's."}, "notes": ["Spin–orbit coupling is left out, which can move the gradients at and beside Au and Bi. In our tests it moved some heavy elements' by next to nothing, and Bi's in Bi₂Se₃ by over half."], "caution": "Some of these results are doubtful; see the notes after them.", "structure": {"cell": {"a": 13.019, "b": 9.099, "c": 5.36, "beta": 94.6}, "sites": [["Ba", "8j", 0.1414, 0.2359, 0.732], ["Au", "2a", 0, 0, 0], ["Bi", "4i", 0.4336, 0, 0.7562], ["As", "4i", 0.172, 0, 0.2421]], "relaxed_in": "r²SCAN+rVV10", "starting_structure": "a calculated one from the Alexandria database"}, "values": {"sites": {"Ba": {"Vzz_1e21_V_per_m2": 8.54, "asymmetry": 0.64, "isotope": "137Ba", "quadrupole_coupling_size_MHz": 48.7, "highest_NQR_line_MHz": 26.0}, "Au": {"Vzz_1e21_V_per_m2": -63.9, "asymmetry": 0.08, "isotope": "197Au", "quadrupole_coupling_size_MHz": 845, "highest_NQR_line_MHz": 423}, "Bi": {"Vzz_1e21_V_per_m2": 83.1, "asymmetry": 0.95, "Vzz_axis": "at 28° to its shortest bond (to Bi)", "isotope": "209Bi", "quadrupole_coupling_size_MHz": 848, "highest_NQR_line_MHz": 130}, "As": {"Vzz_1e21_V_per_m2": 12.4, "asymmetry": 0.15, "isotope": "75As", "quadrupole_coupling_size_MHz": 93.0, "highest_NQR_line_MHz": 46.7}}}, "ground_state": {"method": "r²SCAN+rVV10", "program": "dft", "energy_above_hull_meV_per_atom": 103, "magnetic_order": "none"}, "notes_on_the_results": {"notes": ["The gradients are for atoms at rest. Vzz is the tensor's principal value of largest size. A coupling is the size of eQVzz/h, for the isotope's tabulated quadrupole moment Q (Stone, IAEA, INDC(NDS)-0833, 2021, and for Bi arXiv:2503.19488).", "By Löwdin's projections in the DFT code, Bi's p orbital along the axis of Vzz holds 0.90 electrons, and the two across it 1.30 each on average. These counts move charge from anions to cations, so they compare only between sites with like neighbours, and to about 0.03 electron. In our tests such counts followed large changes of a gradient, but not always those of about 10%.", "The gradient at Au is less sure than the known error says. Those of linear gold(I) were 11 to 38% too small, and those of square-planar gold(III) up to 1.9 mm/s off, most of all where the measured one is near zero.", "At Ba, Au and As, a coarser mesh of k-points may change the gradient by up to a quarter, or by 0.04 × 10²¹ V/m² where it is small.", "Where the asymmetry is near 1, Vzz's sign and axis say little."]}, "run_times": {"this_property": ["r²SCAN+rVV10 single point with electric field gradients (9 atoms, 1,296 k-points): 98 s on 16 vCPUs (Intel Xeon).", "r²SCAN+rVV10 single point with electric field gradients on a coarser k-mesh as a check (9 atoms, 588 k-points): 49 s on 4 vCPUs (Intel Xeon).", "r²SCAN+rVV10 single point (9 atoms, 288 k-points): 20 s on 16 vCPUs (AMD EPYC).", "Together these used 35 vCPU-minutes."]}}